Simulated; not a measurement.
{"film": "amorphous GeS₂", "guest": "Cs", "charge": "+1", "method": "Plane-wave PAW DFT in our DFT code, at Γ, in fixed periodic cells with one added atom of the guest. Many starts were proposed by a learned potential, and r²SCAN found every structure here, with a cutoff of 330 eV, coarse grids and a held total spin. Energies are single points at those structures, with a free spin and the program's search for lower electronic states, in r²SCAN, r²SCAN+rVV10 and PBEsol at 570 eV, and in HSE06 and DD-PBE0 at 510 eV. (The cutoffs are smooth, and the program's warnings quote their upper ends, 10% higher.) Another method may prefer another site, spin or path than r²SCAN's. DD-PBE0 is PBE0 with 1/ε∞ of exact exchange, here 0.23. A full shell with a wide gap was tested for a magnetic state only in r²SCAN. There is no spin–orbit coupling, and no thermal or zero-point term. A cell's highest filled and lowest empty Kohn–Sham levels are given where they lie at the guest, shifted for its images, which can put them outside the gap.", "cells": "The film is modelled by 6 periodic cells, with no surface, which were chosen from 10 for a low energy and a wide gap. First a learned NEP potential quenched them from the melt at a median rate of about 0.5 K/ps under 0.3 GPa, and the learned PET-MAD-S 1.6 annealed those. r²SCAN, in an earlier build of our DFT code, then aged each by keeping whichever of over 100 local disturbances lowered it, and r²SCAN+rVV10 relaxed it to zero stress. This record uses 2 of them. ", "check_against_measurements": "This film and charge haven't been checked. In the method's main check, which it missed, singly charged ions' barriers in SiO₂ and As₂Se₃ were about a quarter too low. Six looser comparisons were from 56% too low to 31% too high, and four disputed or doubtful measurements were missed by factors of 2 to 9.", "known_errors": "Cells' barriers scatter by a median 21% of their mean. A missed chain leaves a barrier too high, and a missed site too low. Searched twice as hard from another seed, 11 barriers under 2.8 eV moved by a mean of 7% (37% at worst). Higher ones are usually too high: 11 moved by a mean of 12% (39% at worst), mostly downwards. The RPA, at r²SCAN's structures, differed from 113 full shells' barriers by a mean of 4%, and VASP's r²SCAN from 14 barriers by 1%. In cells four times as large, 9 barriers at charge +1 moved by a mean of 1.4%, and 3 other saddles weren't found again. Real films have rarer and deeper traps, and other defects, than a few small cells do.", "film_alone": {"atoms_in_a_cell": {"Ge": 34, "S": 68}, "density_g_per_cm3": 2.77, "r²SCAN_permittivity_at_Γ_as_a_median_of_three_cells": {"static": 6.29, "optical": 4.33}, "flaws_summed_over_these_cells": {"Ge with 2 bonds": 3, "Ge with 3 bonds": 2}}, "definitions": "A cell's barrier is the highest top on the lowest chain of hops found that takes the guest from its lowest site to a site at least 10 Å away, and counts from the lowest site. The search, in r²SCAN, pulled the guest from the low sites in many directions, ran elastic bands between some of them, converged the saddles that mattered, and relaxed to both sides of each. The other methods were run only at the first site and r²SCAN's one or two highest tops, so they can miss their own highest. It's that atom's own barrier, with no field and no other defect. The charge is the whole cell's, and the barrier has no correction for its images. The film's strain energy is that of its atoms as they stand, with the guest taken away, over the untouched film. Its lasting change compares the last site with the first, each emptied and relaxed. Two of the film's atoms count as bonded up to 0.33 Å over their covalent radii's sum, unless both are Si, Ge, B or P and they share two or more N, O or C neighbours. A bond is listed as broken or made only if their distance also changes by over 0.5 Å, and a metal's contacts with metals, Si or Ge aren't listed.", "this_charge's_mean_energy_over_the_stablest_at_mid-gap_eV": {"r²SCAN": 0.0, "HSE06": 0.0}, "mean_barrier_eV": {"r²SCAN": 0.88, "r²SCAN+rVV10": 0.86, "PBEsol": 0.57, "HSE06": 0.83, "DD-PBE0": 0.83}, "methods_spread_percent_of_r²SCAN's": 35, "methods_agree_on_the_cells'_order": true, "rates": {"about": "log₁₀ of the rate a second of such a move, from each method's mean barrier, with an assumed prefactor of 10¹³ a second, no field, and the film and the charge unchanged. An error of 0.2 eV is 1.5 powers of ten at 400 °C.", "100 °C": {"r²SCAN": 1.1, "r²SCAN+rVV10": 1.4, "PBEsol": 5.3, "HSE06": 1.8, "DD-PBE0": 1.8, "r²SCAN's_slowest_and_fastest_cells": [0.1, 2.2]}, "400 °C": {"r²SCAN": 6.4, "r²SCAN+rVV10": 6.6, "PBEsol": 8.7, "HSE06": 6.8, "DD-PBE0": 6.8, "r²SCAN's_slowest_and_fastest_cells": [5.9, 7.0]}}, "by_cell": {"cell 1": {"search": "165 pulls and 3 bands met 30 sites and 8 converged saddles, in 5,749 force calls, of which the last 3,701 gained little or nothing.", "barrier_eV": {"r²SCAN": 0.8, "r²SCAN+rVV10": 0.78, "PBEsol": 0.47, "HSE06": 0.76, "DD-PBE0": 0.77}, "r²SCAN": {"lowest_site": {"film's_bonds_changed": "none", "neighbours_Å": "S 3.52, S 3.53, S 3.58, S 3.64, S 3.80, S 3.89, S 3.94", "guest's_Bader_charge_e": 0.87, "cell's_moment_μB": 0, "film's_strain_energy_eV": 0.12, "atoms_within_3.6_Å_of_the_guest_xyz": "S -2.41 2.04 1.56; S 0.54 -3.15 -1.49; S 2.85 -1.85 1.14"}, "highest_top": {"distance_from_the_lowest_site_Å": 10.3, "film's_bonds_changed_since_then": "none", "neighbours_Å": "S 3.16, S 3.21, S 3.31, S 3.54, S 3.59, S 3.78", "guest's_Bader_charge_e": 0.85, "cell's_moment_μB": 0, "film's_strain_energy_eV": 0.69, "atoms_within_3.6_Å_of_the_guest_xyz": "S 1.18 0.82 2.82; S -2.02 -0.17 -2.49; S 0.86 -2.31 -2.20; S -2.65 0.79 2.20; S 2.90 2.10 0.14"}, "hops": [{"top_eV": 0.56, "neighbours_at_the_top_Å": "S 3.32, S 3.39, S 3.48, S 3.50, S 3.60, S 3.69, S 3.92, S 4.05", "next_site_eV": 0.26, "neighbours_there_Å": "S 3.43, S 3.47, S 3.48, S 3.51, S 3.62, Ge 3.65, S 3.70, S 3.79, S 3.84, S 4.01", "guest_moves_Å": 6.3, "film's_largest_move_Å": 0.6, "lesser_sites_passed": 1}, {"top_eV": 0.37, "neighbours_at_the_top_Å": "S 3.30, S 3.35, S 3.43, S 3.69, S 3.72, S 3.77, S 3.81, S 3.83, S 3.95", "next_site_eV": 0.0, "neighbours_there_Å": "S 3.40, S 3.50, S 3.53, S 3.58, S 3.78, S 3.92, S 3.98, S 3.98", "guest_moves_Å": 3.1, "film's_largest_move_Å": 3.1, "lesser_sites_passed": 1}, {"top_eV": 0.8, "neighbours_at_the_top_Å": "S 3.16, S 3.21, S 3.31, S 3.54, S 3.59, S 3.78", "next_site_eV": 0.39, "neighbours_there_Å": "S 3.32, S 3.33, S 3.47, Ge 3.52, S 3.59, S 3.63, S 3.63, S 3.76", "guest_moves_Å": 5.6, "film's_largest_move_Å": 0.5}], "film's_bonds_changed_at_the_end": "none", "lasting_change_in_the_film_eV": 0.07}}, "cell 2": {"search": "99 pulls and 4 bands met 50 sites and 19 converged saddles, in 5,055 force calls, of which the last 3,816 gained little or nothing.", "barrier_eV": {"r²SCAN": 0.95, "r²SCAN+rVV10": 0.93, "PBEsol": 0.68, "HSE06": 0.89, "DD-PBE0": 0.89}, "r²SCAN": {"lowest_site": {"film's_bonds_changed": {"broken": {"Ge–S": 1}, "made": {"Ge–S": 1}}, "neighbours_Å": "S 3.46, S 3.49, S 3.51, S 3.57, S 3.62, S 3.65, S 3.66, S 3.78", "guest's_Bader_charge_e": 0.87, "cell's_moment_μB": 0, "film's_strain_energy_eV": -0.25, "atoms_within_3.6_Å_of_the_guest_xyz": "S -0.01 1.88 2.91; S -1.84 -2.14 -2.06; S -0.76 1.84 -2.89; S 1.35 -2.45 2.23"}, "highest_top": {"distance_from_the_lowest_site_Å": 5.7, "film's_bonds_changed_since_then": "none", "neighbours_Å": "S 3.21, S 3.26, S 3.31, S 3.42, S 3.54", "guest's_Bader_charge_e": 0.85, "cell's_moment_μB": 0, "film's_strain_energy_eV": 0.35, "atoms_within_3.6_Å_of_the_guest_xyz": "S 3.14 0.15 0.68; S -1.88 -2.66 0.17; S 0.53 2.85 -1.60; S -3.23 0.48 -1.01; S -1.28 2.94 1.50"}, "hops": [{"top_eV": 0.76, "neighbours_at_the_top_Å": "S 3.18, S 3.29, S 3.35, S 3.40, S 3.72, S 3.74", "next_site_eV": 0.65, "neighbours_there_Å": "S 3.30, S 3.34, S 3.36, S 3.54, S 3.55, S 3.77, S 3.84", "guest_moves_Å": 4.5, "film's_largest_move_Å": 1.1}, {"top_eV": 0.95, "neighbours_at_the_top_Å": "S 3.21, S 3.26, S 3.31, S 3.42, S 3.54", "next_site_eV": 0.25, "neighbours_there_Å": "S 3.50, S 3.54, S 3.57, S 3.59, S 3.79, S 3.99, S 4.02", "guest_moves_Å": 6.0, "film's_largest_move_Å": 1.2, "lesser_sites_passed": 1}, {"top_eV": 0.85, "neighbours_at_the_top_Å": "S 3.28, S 3.30, S 3.31, S 3.39, S 3.65, S 3.70", "next_site_eV": 0.72, "neighbours_there_Å": "S 3.26, S 3.30, S 3.33, S 3.43, S 3.43, S 3.56, S 3.59", "guest_moves_Å": 6.3, "film's_largest_move_Å": 0.9, "lesser_sites_passed": 1}], "film's_bonds_changed_at_the_end": "none", "lasting_change_in_the_film_eV": 0.0}}}, "doubts": ["Some of these results are doubtful; see the notes after them."], "notes_on_the_results": {"doubts": ["At the lowest site in cell 2, the guest binds to or undoes a flaw of the cell's own (Ge with 3 bonds), which may hold some of the charge, and may be rarer in a real film."]}, "run_times": ["further relaxations at one charge, in r²SCAN at the searches' cutoff, in our DFT code, 2 runs (103 atoms): 81 to 82 s each on one H100.", "a stretch of the search for hops, in r²SCAN at the searches' cutoff, in our DFT code, 2 runs (103 atoms): 584 to 700 s each on one H100.", "single points in r²SCAN, with the search for lower states, in our DFT code, 6 runs (102 to 103 atoms): 188 to 836 s each on 8 vCPUs (AMD EPYC 9755).", "single points in r²SCAN, then r²SCAN+rVV10, then PBEsol, with the search for lower states, in our DFT code, 5 runs (103 atoms): 151 to 194 s each on 8 vCPUs (AMD EPYC 9755).", "single points in HSE06, then DD-PBE0, with the search for lower states, in our DFT code, 5 runs (103 atoms): 17 to 24 s each on one H100.", "relaxations of the film with the guest taken out, in r²SCAN at the searches' cutoff, in our DFT code, 2 runs (102 atoms): 318 to 531 s each on 4 vCPUs (AMD EPYC 9755)."]}